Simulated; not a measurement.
{"formula": "SrMnIrO6", "space_group": "P312", "property": "surface energy and band edges", "of": {"face": "(1 0 -1 1)", "terminations": ["2 O, with Ir at 0.50 Å beneath it as cut", "2 O, with Mn at 0.49 Å beneath it as cut"]}, "method": {"name": "r²SCAN+U (U = 1.7 eV on Mn) on a slab", "program": "dft"}, "notes": ["The cut breaks 5.7 Sr–O (2.51 Å), 2.8 Ir–O (1.93 Å) and 2.8 Mn–O (1.90 Å) bonds per nm², for the two new faces together.", "The slab's two sides differ, so its energy and stress are their means, and any pair of numbers is in the order of the terminations.", "With a U, the d or f electrons at a face may have several states, and no other was sought.", "The slab is bare and stoichiometric. A learned potential (PET-OMat) chose its cut.", "The values leave out spin–orbit coupling.", "The remaining notes are on the crystal's structure and ground state.", "The magnetic orders were compared without spin–orbit coupling, which is strong on Ir, and can change which is lowest.", "r²SCAN+U can choose the wrong magnetic order, or give one to a crystal that really has none."], "caution": "Some of these results are doubtful; see the notes after them.", "structure": {"cell": {"a": 5.08, "c": 5.366}, "sites": [["Sr", "1a", 0, 0, 0], ["Mn", "1d", "1/3", "2/3", 0.5], ["Ir", "1f", "2/3", "1/3", 0.5], ["O", "6l", 0.0045, 0.379, 0.6961]], "relaxed_in": "r²SCAN+U (U = 1.7 eV on Mn)", "starting_structure": "a calculated one from the Alexandria database", "slab": {"atoms": 90, "thickness_A": 17.0, "surface_cell": {"a": 5.08, "b": 13.88, "gamma": 90.0}}}, "values": {"mean_surface_energy_J_per_m2": null, "ionisation_energy_eV": null, "electron_affinity_eV": null}, "ground_state": {"method": "r²SCAN+U", "program": "dft", "energy_above_hull_meV_per_atom": 0, "magnetic_order": "antiferromagnetic"}, "notes_on_the_results": {"notes": ["As cut, the slab has an electric field inside, from a polar cut or from charge that passes between its sides, and it wasn't relaxed. Another termination of this face needn't have one. Such a field tilts a slab's levels, and makes its energy depend on its thickness. So its figures are unreliable, and none is given as a value.", "The remaining notes are on the crystal's structure and ground state.", "The crystal has moments on Ir, which has no U, and in our tests on such compounds the gap in r²SCAN+U was typically a third of HSE06's."], "on_the_method": {"known_error": "None applies, since it gives no value."}}, "run_times": {"this_property": ["The learned potential PET-OMat, first guess at the structure, which DFT may not use (18 atoms): 11 s on 4 vCPUs (AMD EPYC).", "The learned potential PET-OMat, screening and relaxations of candidate slabs, 5 runs: from 75 s (at most 96 atoms, 1 face) to 9.3 min (at most 200 atoms, 5 faces) on 16 vCPUs, summing to 21 min.", "r²SCAN+U single point, 16 runs (spin-polarised): from 25 s (36 atoms, 8 k-points, cell with vacuum) to 13 min (90 atoms, 66 k-points, cell with vacuum) on 16 vCPUs, summing to 60 min.", "r²SCAN+U single point (18 atoms, 144 k-points, spin-polarised): 1.7 min on 4 vCPUs (Intel Xeon).", "r²SCAN+U relaxation in a fixed cell, 6 runs (spin-polarised, cell with vacuum): from 92 s (72 atoms, 15 k-points, 4 steps) to 14 min (90 atoms, 9 k-points, 11 steps) on 16 vCPUs, summing to 27 min.", "r²SCAN+U single point with band energies (72 atoms, 24 k-points, bands at 29 k-points, spin-polarised, cell with vacuum): 2.8 min on 16 vCPUs (AMD EPYC).", "r²SCAN+U single point with band energies, 2 runs (18 atoms, bands at 1 k-point, spin-polarised): 13 s (32 k-points) and 30 s (108 k-points) on 4 vCPUs (Intel Xeon).", "HSE06 single point with band energies (18 atoms, 32 k-points, bands at 1 k-point, spin-polarised): 53 s on 16 vCPUs (AMD EPYC).", "HSE06 single point, 2 runs (8 k-points, spin-polarised, cell with vacuum): 6.2 min (36 atoms) and 14 min (54 atoms) on 16 vCPUs (Intel Xeon).", "Together these used 35 vCPU-hours.", "These runs were for 4 cuts of its faces together."]}}